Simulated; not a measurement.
{"formula": "C18H12N2S2", "space_group": "C2", "property": "refractive index and optical absorption", "method": {"name": "r²SCAN+rVV10 by independent particles, moved to HSE06's gap, without excitons, local fields, phonons or spin–orbit coupling", "program": "dft", "known_error": "In our tests on three crystals of molecules or rare-gas atoms the refractive index was 6 to 9% too high, partly because their relaxed cells are denser than the measured ones."}, "notes": ["Local fields, which are strong in a molecule or a molecular ion, would lower the index most along its bonds, and can halve the birefringence.", "The onsets rest on HSE06's gap, which is too narrow in such crystals, and leave out excitons, which lower a real edge and so take back much of that error, or reverse it. In our two tests, that gap lay 0.3 and 0.4 eV above the measured edge of absorption.", "The remaining notes are on the crystal's structure and ground state.", "In a crystal of molecules, the gap in r²SCAN+rVV10 was typically 35 to 45% narrower than by G₀W₀ in our tests."], "structure": {"cell": {"a": 17.733, "b": 5.827, "c": 7.79, "beta": 115.17}, "sites": [["C", "4c", 0.0396, -0.0042, 0.4931], ["C", "4c", 0.0913, 0.2849, 0.8667], ["C", "4c", 0.1067, 0.4528, 0.0042], ["C", "4c", 0.1097, 0.1313, 0.5859], ["C", "4c", 0.1228, 0.3075, 0.7305], ["C", "4c", 0.1535, 0.6461, 0.008], ["C", "4c", 0.1716, 0.5, 0.7386], ["C", "4c", 0.1713, 0.0714, 0.5223], ["C", "4c", 0.1865, 0.6677, 0.8757], ["H", "4c", 0.0564, 0.133, 0.8682], ["H", "4c", 0.0823, 0.431, 0.1096], ["H", "4c", 0.1651, 0.7774, 0.1148], ["H", "4c", 0.1979, 0.5184, 0.6367], ["H", "4c", 0.2245, 0.8153, 0.8804], ["H", "4c", 0.2323, 0.1517, 0.5732], ["N", "4c", 0.1528, 0.9056, 0.3957], ["S", "4c", 0.0582, 0.8117, 0.3438]], "relaxed_in": "r²SCAN+rVV10", "starting_structure": "a measured one from the Crystallography Open Database"}, "values": {"refractive_index_at_long_wavelengths": 1.9, "electronic_permittivity": 3.59, "refractive_index_at_589_nm": 1.97, "refractive_index_at_589_nm_by_polarisation": {"at 53° from a": 1.87, "along b": 2.0, "at 28° from c": 2.03}, "birefringence_at_long_wavelengths": 0.162, "birefringence_at_589_nm": 0.166, "abbe_number": 16, "onset_of_direct_absorption_at_1_per_μm_eV": 3.95, "onset_above_band_gap_eV": 0.03, "onset_of_direct_absorption_at_10_per_μm_eV": 4.14, "direct_absorption_at_589_nm_per_μm": 0, "efficiency_of_an_ideal_solar_cell_0.5_μm_thick_by_direct_absorption_percent": 0.0}, "ground_state": {"method": "r²SCAN+rVV10", "program": "dft", "energy_above_hull_meV_per_atom": 232, "magnetic_order": "none"}, "notes_on_the_results": {"notes": ["Every transition is moved up by 0.68 eV, which makes the least direct gap 3.95 eV, as in HSE06. The band gap in HSE06 is 3.92 eV, and without phonons nothing is absorbed between the two.", "The transition across r²SCAN+rVV10's least direct gap, at Γ, is weak: its Kane energy 2|p|²/m is 0.57 eV, as a mean over polarisations. The first transition at that point whose mean Kane energy is 1 eV or more lies 1.04 eV higher.", "Some polarisation reaches 1 per μm at 3.95 eV, and at 4.17 eV all of them do, a spread of 0.22 eV. The first polarisation lies along b and the last at 28° from a, 90° apart.", "Up to 11 eV, the mean ε₂, smoothed by 0.1 eV, has 5 peaks, of which the lowest in energy and the most prominent are 4.9 at 4.3 eV, 5.8 at 5.3 eV, 5.3 at 5.8 eV and 2.2 at 7.8 eV."]}, "run_times": {"this_property": ["HSE06 single point with band energies (34 atoms, 16 k-points, bands at 5 k-points): 23 s on 16 vCPUs (AMD EPYC).", "r²SCAN+rVV10 single point with independent-particle optics (34 atoms, 48 k-points, 139 bands, k·p interpolation between the k-points): 33 s on 16 vCPUs (AMD EPYC).", "r²SCAN+rVV10 single point with independent-particle optics (34 atoms, 48 k-points, 1 k-point for the optics, 49 empty bands): 27 s on 16 vCPUs (AMD EPYC).", "Together these used 22 vCPU-minutes."]}}